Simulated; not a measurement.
{"series": "Capture at the (+2/+1) level of H_i in α-Al₂O₃, alone and with a neighbouring defect", "what_changes": "the neighbour", "about": "These values are gathered from the members' own records, and the series may have further members that aren't given here. A pair of members is compared in the methods that have both. The methods disagree on it if two put it in opposite orders, each by more than any stated margin, and it's otherwise too close to tell if one is within that margin. Signs are counted likewise. A percentage is null where the mean size is within the margin. Agreement between methods doesn't show that they're right.", "quantities": [{"quantity": "the level above the valence band, in eV", "methods_and_checks": ["DFT, in supercells of 120 to 224 sites, with the screened hybrid HSE06, r²SCAN with 1/ε∞ of exact exchange (DD-r²SCAN), the middle-range hybrid HISS and plain r²SCAN. Each has its own band edges and its own curves, along the line between the two charges' minima. A small v is a vacancy. HSE06's levels passed their lab check, missing 55 measured ones, mostly in Si, Ge and GaN, by 0.13 eV on average (10% of the gap), while HISS's and r²SCAN's failed it. HSE06's differences within a host missed by 0.14 eV, nearly their own mean size, its only three in oxides were about 0.4 eV too shallow, and no gate oxide or silicon nitride was checked."], "members": [{"member": "v_Al–H_i", "note": "Its own record has further notes.", "HSE06": 0.72, "DD-r²SCAN": 1.76, "HISS": 1.21, "r²SCAN": 0.09}, {"member": "C_O–H_i", "note": "+2 is never the stable charge. Its own record has further notes.", "HSE06": 1.89, "DD-r²SCAN": 3.01, "HISS": 2.53, "r²SCAN": 1.14}, {"member": "N_O–H_i", "note": "Its own record has further notes. It's outside the gap in r²SCAN.", "HSE06": 0.83, "r²SCAN": -0.3}, {"member": "Mg_Al–H_i", "note": "+1 is never the stable charge. Its own record has further notes. In Mg_Al–H_i(+2), Mg has left its site. In Mg_Al–H_i(+1), Mg has left its site. It's outside the gap in r²SCAN.", "HSE06": 0.5, "DD-r²SCAN": 1.56, "HISS": 1.01}, {"member": "Ca_Al–H_i", "note": "Its own record has further notes. It's outside the gap in r²SCAN.", "HSE06": 0.19, "DD-r²SCAN": 1.2, "HISS": 0.64, "r²SCAN": -0.33}, {"member": "Zn_Al–H_i", "note": "Its own record has further notes. In Zn_Al–H_i(+2), Zn has left its site. It's outside the gap in r²SCAN.", "HSE06": 0.39, "DD-r²SCAN": 1.5, "HISS": 0.92}, {"member": "La_Al–H_i", "note": "Its own record has further notes. It's outside the gap in r²SCAN. The search for starts, in HSE06 or r²SCAN, met a state well under its own lowest La_Al–H_i(+2), at this charge or another, in which the host had rearranged further or another defect had formed. That state wasn't taken as a start.", "HSE06": 0.45, "DD-r²SCAN": 1.42, "HISS": 0.88, "r²SCAN": -0.12}]}, {"quantity": "the mean of the two charges' relaxation energies, in eV", "methods_and_checks": ["DFT, in supercells of 120 to 224 sites, with the screened hybrid HSE06, r²SCAN with 1/ε∞ of exact exchange (DD-r²SCAN), the middle-range hybrid HISS and plain r²SCAN. Each has its own band edges and its own curves, along the line between the two charges' minima. A small v is a vacancy. These missed their lab check: 20 in HSE06, mostly in GaN, were too large by 0.17 eV on average (53% of their mean), as an offset and not a factor, though changes within a host were good to 28%."], "members": [{"member": "v_Al–H_i", "note": "Its own record has further notes. r²SCAN's rests on an extended curve.", "HSE06": 1.26, "DD-r²SCAN": 1.62, "HISS": 1.61, "r²SCAN": 0.83}, {"member": "C_O–H_i", "note": "+2 is never the stable charge. Its own record has further notes.", "HSE06": 1.84, "DD-r²SCAN": 2.01, "HISS": 2.0, "r²SCAN": 1.76}, {"member": "N_O–H_i", "note": "Its own record has further notes. In r²SCAN the relaxation energy of N_O–H_i(+2) is from a calculated point that the curves leave out, where the carrier has partly spread.", "HSE06": 3.72}, {"member": "Mg_Al–H_i", "note": "+1 is never the stable charge. Its own record has further notes. In Mg_Al–H_i(+2), Mg has left its site. In Mg_Al–H_i(+1), Mg has left its site. HSE06's and r²SCAN's rest on an extended curve.", "HSE06": 1.25, "DD-r²SCAN": 1.63, "HISS": 1.63, "r²SCAN": 0.76}, {"member": "Ca_Al–H_i", "note": "Its own record has further notes. HSE06's, HISS's and r²SCAN's rest on an extended curve.", "HSE06": 1.44, "DD-r²SCAN": 1.66, "HISS": 1.69, "r²SCAN": 0.65}, {"member": "Zn_Al–H_i", "note": "Its own record has further notes. In Zn_Al–H_i(+2), Zn has left its site. HSE06's and HISS's rest on an extended curve.", "HSE06": 1.32, "DD-r²SCAN": 1.71, "HISS": 1.71}, {"member": "La_Al–H_i", "note": "Its own record has further notes. r²SCAN's rests on an extended curve.", "HSE06": 1.37, "DD-r²SCAN": 1.7, "HISS": 1.68, "r²SCAN": 0.85}]}, {"quantity": "the classical barrier to capturing an electron, in eV, where the level is in the gap and the curves give one under 2.5", "methods_and_checks": ["DFT, in supercells of 120 to 224 sites, with the screened hybrid HSE06, r²SCAN with 1/ε∞ of exact exchange (DD-r²SCAN), the middle-range hybrid HISS and plain r²SCAN. Each has its own band edges and its own curves, along the line between the two charges' minima. A small v is a vacancy. These missed their lab check: half of 16 in HSE06 were 0.12 to 2.3 eV where the measured activation energy is under 0.09, so a high one doesn't show that the real capture is slow."], "members": [{"member": "v_Al–H_i", "note": "Its own record has further notes. HSE06's is over 2.5. In HSE06 the carrier moves to other atoms on the way to the conduction band, and the curves follow it."}, {"member": "C_O–H_i", "note": "+2 is never the stable charge. Its own record has further notes. HSE06's is over 2.5."}, {"member": "N_O–H_i", "note": "Its own record has further notes. HSE06's rests on an extended curve."}, {"member": "Mg_Al–H_i", "note": "+1 is never the stable charge. Its own record has further notes. In Mg_Al–H_i(+2), Mg has left its site. In Mg_Al–H_i(+1), Mg has left its site. HSE06's is over 2.5. In HSE06 the carrier moves to other atoms on the way to the conduction band, and the curves follow it."}, {"member": "Ca_Al–H_i", "note": "Its own record has further notes. HSE06's is over 2.5."}, {"member": "Zn_Al–H_i", "note": "Its own record has further notes. In Zn_Al–H_i(+2), Zn has left its site. HSE06's is over 2.5. In HSE06 the carrier moves to other atoms on the way to the conduction band, and the curves follow it."}, {"member": "La_Al–H_i", "note": "Its own record has further notes. HSE06's is over 2.5."}]}, {"quantity": "the classical barrier to capturing a hole, in eV, where the level is in the gap and the curves give one under 2.5", "methods_and_checks": ["DFT, in supercells of 120 to 224 sites, with the screened hybrid HSE06, r²SCAN with 1/ε∞ of exact exchange (DD-r²SCAN), the middle-range hybrid HISS and plain r²SCAN. Each has its own band edges and its own curves, along the line between the two charges' minima. A small v is a vacancy. These missed their lab check: half of 16 in HSE06 were 0.12 to 2.3 eV where the measured activation energy is under 0.09, so a high one doesn't show that the real capture is slow."], "members": [{"member": "v_Al–H_i", "note": "Its own record has further notes. DD-r²SCAN's and r²SCAN's rest on an extended curve.", "HSE06": 0.06, "DD-r²SCAN": 0.01, "HISS": 0.02}, {"member": "C_O–H_i", "note": "+2 is never the stable charge. Its own record has further notes.", "HSE06": 0.01, "HISS": 0.09, "r²SCAN": 0.04}, {"member": "N_O–H_i", "note": "Its own record has further notes."}, {"member": "Mg_Al–H_i", "note": "+1 is never the stable charge. Its own record has further notes. In Mg_Al–H_i(+2), Mg has left its site. In Mg_Al–H_i(+1), Mg has left its site.", "DD-r²SCAN": 0.0, "HISS": 0.06}, {"member": "Ca_Al–H_i", "note": "Its own record has further notes. HSE06's and DD-r²SCAN's rest on an extended curve.", "DD-r²SCAN": 0.03}, {"member": "Zn_Al–H_i", "note": "Its own record has further notes. In Zn_Al–H_i(+2), Zn has left its site. DD-r²SCAN's rests on an extended curve.", "DD-r²SCAN": 0.02}, {"member": "La_Al–H_i", "note": "Its own record has further notes. DD-r²SCAN's and HISS's rest on an extended curve.", "DD-r²SCAN": 0.0, "HISS": 0.09}]}]}